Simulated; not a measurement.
{"formula": "NaBeAs", "space_group": "P6_3/mmc", "property": "Seebeck coefficient against doping and temperature", "of": {"carriers": "electrons"}, "method": {"name": "Boltzmann equation at a constant relaxation time, on r²SCAN's bands with spin–orbit coupling", "program": "Our DFT code and BoltzTraP2 26.3.1", "known_error": "In our only tests with gaps over 1 eV in r²SCAN, on three oxides and TiCoSb, whose gaps reach 2.2 eV, it fell short of all 14 measured coefficients, typically by a third. Our checks add no k-points between the lines that a note describes, so a value can occasionally be off by several times what they show, above all where many bands cross near an edge, as in a supercell."}, "notes": ["Each mass is that of one parabolic band with as many electrons and the same conductivity or Seebeck coefficient.", "The values without an axis are for grains of all orientations side by side.", "While one sign of carrier conducts, the coefficient depends on how the relaxation time changes with energy, and not on its length. The second set of values has scattering in proportion to the density of states, which in doped crystals missed measurements by more, nearly always falling short, and sometimes had the wrong sign.", "Doping only moves the Fermi level in the static crystal's bands, which is crude at 10²¹ per cm³. Phonon drag and polarons are left out, and whether the crystal can be so doped or so heated isn't calculated.", "The remaining notes are on the crystal's structure and ground state.", "The gap in r²SCAN is typically 20 to 30% too narrow, by our tests."], "caution": "Some of these results are doubtful; see the notes after them.", "values": {"net_doping_per_cm3": [1e+18, 1e+19, 1e+20, 1e+21], "seebeck_coefficient_microvolt_per_K": {"300 K": [-601, -404, -214, -78], "600 K": [-701, -503, -308, -136], "900 K": [-754, -556, -360, -173]}, "seebeck_coefficient_with_scattering_by_density_of_states_microvolt_per_K": {"300 K": [-547, -350, -164, -46], "600 K": [-644, -446, -253, -97], "900 K": [-706, -508, -313, -143]}, "seebeck_coefficient_by_axis_microvolt_per_K": {"a": {"300 K": [-606, -408, -219, -74], "600 K": [-701, -503, -308, -131], "900 K": [-752, -554, -357, -169]}, "c": {"300 K": [null, null, null, -88], "600 K": [null, null, null, -146], "900 K": [-761, -562, -366, -181]}}, "conductivity_over_relaxation_time_1e18_per_ohm_m_s": {"300 K": [0.05, 0.5, 4.9, 45], "600 K": [0.046, 0.46, 4.6, 44], "900 K": [0.044, 0.44, 4.4, 43]}, "conductivity_over_relaxation_time_by_axis_1e18_per_ohm_m_s": {"a": {"300 K": [0.051, 0.51, 5.1, 49], "600 K": [0.049, 0.49, 4.9, 46], "900 K": [0.047, 0.47, 4.6, 45]}, "c": {"300 K": [null, null, null, 37], "600 K": [null, null, null, 39], "900 K": [0.04, 0.4, 4.0, 40]}}, "undoped_seebeck_coefficient_microvolt_per_K": {"900 K": null}, "undoped_seebeck_coefficient_with_scattering_by_density_of_states_microvolt_per_K": {"900 K": 570}, "undoped_seebeck_coefficient_by_axis_microvolt_per_K": {"a": {"900 K": 190}, "c": {"900 K": null}}, "undoped_conductivity_over_relaxation_time_1e18_per_ohm_m_s": {"900 K": 0.00096}, "undoped_conductivity_over_relaxation_time_by_axis_1e18_per_ohm_m_s": {"a": {"900 K": 0.0012}, "c": {"900 K": 0.00043}}, "undoped_carriers_of_each_sign_per_cm3": {"900 K": 1e+16}, "fermi_level_above_the_conduction_band_bottom_eV": {"300 K": [-0.12, -0.06, 0.01, 0.14], "600 K": [-0.29, -0.17, -0.05, 0.12], "900 K": [-0.49, -0.31, -0.12, 0.09]}, "conductivity_mass_in_electron_masses": {"300 K": [0.57, 0.57, 0.58, 0.63], "600 K": [0.61, 0.61, 0.61, 0.64], "900 K": [0.63, 0.63, 0.64, 0.66]}, "seebeck_mass_in_electron_masses": {"300 K": [2.3, 2.3, 2.3, 2.7], "600 K": [2.5, 2.5, 2.5, 2.6], "900 K": [2.5, 2.5, 2.5, 2.5]}, "highest_power_factor_over_relaxation_time_1e10_W_per_m_K2_s": {"300 K": null, "600 K": 81, "900 K": 130}, "doping_at_that_power_factor_per_cm3": {"300 K": null, "600 K": 1e+21, "900 K": 1e+21}, "seebeck_coefficient_at_that_power_factor_microvolt_per_K": {"300 K": null, "600 K": -136, "900 K": -173}, "with_a_coefficient_of_at_least_100_microvolt_per_K": {"highest_power_factor_over_relaxation_time_1e10_W_per_m_K2_s": {"300 K": 27}, "doping_at_that_power_factor_per_cm3": {"300 K": 5e+20}, "seebeck_coefficient_at_that_power_factor_microvolt_per_K": {"300 K": -112}}, "gap_of_these_bands_eV": 1.57}, "structure": {"cell": {"a": 3.814, "c": 8.888}, "sites": [["Na", "2a", 0, 0, 0], ["Be", "2c", "1/3", "2/3", 0.25], ["As", "2d", "1/3", "2/3", 0.75]], "relaxed_in": "r²SCAN", "starting_structure": "a measured one from the Crystallography Open Database"}, "ground_state": {"method": "r²SCAN", "program": "our DFT code", "energy_above_hull_meV_per_atom": 0, "magnetic_order": "none"}, "notes_on_the_results": {"notes": ["The bands have a gap of 1.57 eV, against a gap of 1.66 eV without spin–orbit coupling.", "Within 0.3 eV of their bottom, the conduction bands have minima at a point near k = (0.5, 0, 0.25) (6 valleys) and at H (2 valleys, 0.19 eV higher). Here k is in the reciprocal axes of the conventional cell. Valleys with a barrier of under 15 meV between them count as one. Where two bands cross, the interpolation can make the crossing look like a valley.", "The sums count the calculated bands' states within 1.2 eV of the band edges, with BoltzTraP2's limit on the Fermi function's argument (fd._FD_XMAX) set to 60. For the second set, our script finds the mean squared velocity at each energy in bins of 0.005 meV, on up to eight randomly shifted k-meshes.", "BoltzTraP2 interpolated the bands from 554 k-points that symmetry leaves distinct, and misses further points near the edges by about 1 meV. The crystal's lattice planes lie up to 8.9 Å apart, so each k-point near a band edge was put on a line of 20 across the zone, at right angles to those planes. As a check, the sums were repeated with lines of half as many, and with a Fourier series that is smoother from one line to the next, each time with other random shifts. That changes the given tables of Seebeck coefficients and conductivities by 4% or less, with a coefficient's size taken as at least 86 μV/K and at most 500. Any that it changes by over 5%, or doesn't give, is null, as is an axis's coefficient wherever its conductivity is. So is any mass or power factor that rests on one, or itself changes by over 10%, or whose best doping isn't settled.", "The undoped values hang on the gap, and the coefficient above all on the assumption that electrons and holes have the same relaxation time. At 900 K they hold only for a perfect crystal, since a real one's defects can outnumber so few carriers. At 300 and 600 K so few carriers cross the gap that they aren't given.", "The highest power factor is sought among the dopings of 10¹⁷ to 10²¹ per cm³ that give the coefficient the carriers' own sign, and leave the Fermi level within 0.5 eV of the gap. At 600 and 900 K it is still rising at one of those limits.", "The remaining notes are on the crystal's structure and ground state.", "An estimate puts this formula's other structure higher. It rests on a stored DFT result in VASP's r²SCAN, shifted by a fit to the scale of our DFT code's r²SCAN. Only the shift depends on a structure that a learned potential relaxed."]}, "run_times": {"this_property": ["Our DFT code, r²SCAN+SOC single point with band energies (6 atoms, 108 k-points, bands at 42 k-points): 17 s on 4 vCPUs (Intel Xeon).", "Our DFT code, r²SCAN+SOC single point with band energies, 2 runs (6 atoms, 108 k-points): 12 s (bands at 117 k-points) and 19 s (bands at 126 k-points) on 16 vCPUs (Intel Xeon).", "Our DFT code, r²SCAN+SOC single point with band energies, 2 runs (6 atoms, 108 k-points): 40 s (bands at 157 k-points) and 66 s (bands at 158 k-points) on 4 vCPUs (Intel Xeon).", "BoltzTraP2, band interpolation and Boltzmann transport, 3 runs (6 atoms, 6 bands): from 13 s to 16 s (both of those: 554 irreducible k-points) on 4 vCPUs (AMD EPYC), summing to 44 s.", "BoltzTraP2, band interpolation and search for valleys (6 atoms, 6 bands, 245 irreducible k-points): 6 s on 4 vCPUs (AMD EPYC).", "Together these used 20 vCPU-minutes."]}}